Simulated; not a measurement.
{"material": "amorphous Al₇₁Nb₂₉ oxide", "nominal_atomic_percent": {"Al": 25.45, "Nb": 10.39, "O": 64.16}, "how_its_cells_were_made": "The learned potential PET-MAD-S 1.6 cooled 6 melts of about 100 atoms (starting temperature 3200 to 3800 K) at 70 to 85 K/ps, with its pressure corrected to DFT's, to 45% of their starting temperature, and then to 300 K in a few ps. VASP, in r²SCAN+rVV10 without spin, then relaxed each glass's atoms and volume at 0 K. Springs kept the hot anions from pairing. So fast a quench leaves more disorder than a real glass has, and the composition may really crystallise or unmix.", "cell": "Number 5 of 6. One cell's values scatter about the glass's.", "atoms_in_the_cell": {"Al": 26, "Nb": 10, "O": 64}, "structure": {"method": "A learned potential's quench, last relaxed in r²SCAN+rVV10 by our DFT code.", "cubic_cell_side_angstrom": 10.594, "positions_angstrom": {"Al": [[7.39, 4.09, 6.13], [4.04, 0.97, 4.13], [2.56, 9.09, 5.68], [2.02, 2.39, 8.45], [3.37, 6.97, 7.84], [9.2, 6.45, 8.29], [7.21, 1.83, 3.41], [2.9, 5.95, 4.76], [5.0, 6.32, 2.14], [0.17, 4.41, 7.26], [0.11, 0.67, 7.68], [7.77, 9.41, 7.21], [8.17, 4.08, 9.02], [3.12, 3.83, 3.07], [2.22, 2.24, 1.36], [10.56, 8.48, 2.3], [10.41, 3.91, 2.47], [5.37, 9.86, 2.53], [9.37, 2.32, 5.08], [3.11, 8.44, 2.92], [7.54, 3.0, 0.9], [7.63, 5.04, 3.35], [7.77, 1.57, 8.53], [9.81, 1.15, 2.25], [10.38, 2.77, 10.32], [2.34, 9.81, 8.55]], "Nb": [[5.93, 5.96, 9.43], [3.09, 4.77, 10.41], [4.82, 0.69, 7.08], [9.49, 9.1, 9.63], [9.79, 9.95, 4.81], [1.45, 7.49, 10.55], [7.5, 8.03, 1.48], [3.91, 3.85, 6.63], [4.92, 0.89, 10.33], [9.96, 6.17, 4.87]], "O": [[10.21, 6.22, 6.82], [7.87, 5.52, 5.09], [8.5, 2.4, 9.9], [3.4, 5.89, 6.47], [8.52, 0.68, 4.25], [7.57, 5.64, 8.2], [5.66, 4.35, 6.44], [6.75, 7.28, 10.48], [7.79, 3.07, 7.58], [5.05, 7.19, 8.34], [8.18, 9.52, 0.25], [7.03, 3.58, 2.59], [0.43, 9.77, 8.61], [9.86, 3.85, 5.89], [7.62, 2.81, 4.93], [3.09, 2.02, 3.06], [0.14, 8.99, 0.49], [1.1, 5.75, 4.61], [3.1, 4.04, 4.89], [1.51, 3.78, 2.32], [3.84, 2.4, 8.01], [6.33, 10.22, 6.69], [2.6, 8.49, 7.32], [10.12, 2.45, 3.47], [2.59, 8.79, 10.02], [7.04, 4.43, 10.34], [2.3, 6.35, 9.1], [4.35, 4.72, 8.89], [3.64, 3.66, 1.24], [1.75, 3.34, 10.07], [10.26, 10.12, 2.84], [4.52, 2.06, 5.66], [3.12, 1.22, 0.17], [1.92, 0.76, 7.68], [4.07, 10.37, 8.58], [6.99, 9.14, 2.83], [9.84, 4.68, 8.78], [10.05, 1.0, 6.09], [8.38, 8.12, 8.29], [10.09, 7.87, 4.03], [1.82, 3.82, 7.37], [8.68, 8.9, 5.84], [8.14, 1.5, 1.84], [0.45, 1.6, 1.01], [3.77, 10.37, 5.66], [1.65, 8.02, 2.06], [6.74, 6.31, 2.48], [9.56, 3.8, 0.95], [9.2, 7.45, 1.71], [8.69, 0.08, 8.22], [5.42, 10.07, 0.77], [4.67, 8.02, 2.26], [4.69, 5.89, 0.45], [5.92, 2.17, 0.51], [5.72, 0.86, 3.43], [2.93, 7.77, 4.56], [10.27, 7.23, 9.54], [6.09, 1.19, 8.67], [3.65, 10.08, 3.13], [1.97, 5.9, 0.87], [9.44, 5.18, 3.23], [0.99, 9.71, 5.31], [3.83, 5.55, 3.21], [0.14, 2.13, 8.67]]}}, "density": {"method": "The volume that VASP's r²SCAN+rVV10 gave after the learned potential's quench.", "known_error": "It was 4% from the measured density (root mean square) in 45 oxide glasses and dense films.", "g_per_cm3": 3.71}, "thermal_conductivity": {"method": "Calculated by the harmonic theory of Allen and Feldman, in r²SCAN+rVV10 without spin, by our plane-wave PAW DFT code. That relaxed the cell's atoms again at its volume, to 0.003 eV/Å, and found its force constants by perturbation theory, at 500 eV and Γ. They were interpolated to 4×4×4 wavevectors, with the long-ranged forces of the Born charges. A mode's diffusivity sums its couplings to the others by the heat flux, and we gave that sum's delta function a Gaussian's standard deviation of 1.4 meV, which is four spacings of the lower half of the modes. The modes have Bose–Einstein statistics, and the structure is frozen at every temperature. Anharmonicity, the long free paths of sound waves, any electrons' heat and a film's interfaces are left out.", "known_error": "It usually reads low, and it failed its check on films. For about 55 bulk oxide glasses at room temperature, it gave a median 0.8 of the measured value, and 0.65 to 1.1 for eight in ten. About a quarter of those were measured as diffusivities, which we multiplied by our own heat capacities. For 19 oxide and nitride films the median was 0.8 too, but that range was 0.5 to 1.6, and it predicted the changes between one laboratory's films no better than assuming none. In–Zn and In–Ga–Zn oxides read 0.45 to 0.75, and no oxide of Hf or Zr could be checked. Other temperatures are nearly unchecked, and the cold values can be much lower still, as Si₃N₄'s was at 100 K.", "at_300_k_w_per_m_k": 1.07, "along_x_y_and_z_at_300_k_w_per_m_k": [1.02, 1.05, 1.13], "by_temperature_w_per_m_k": {"100 K": 0.442, "150 K": 0.669, "200 K": 0.841, "250 K": 0.97, "300 K": 1.07, "400 K": 1.19, "500 K": 1.26, "600 K": 1.31}}, "dielectric_response": {"method": "Perturbation theory in r²SCAN+rVV10 by our DFT code, on a shifted 2×2×2 mesh, with the ions' part from the harmonic modes at Γ. One soft mode can dominate that part in a cell.", "known_error": "These weren't themselves checked against measurements. In 356 oxide cells both constants were a median 2% above those of a method in VASP, whose static constant erred by about 25% against measured oxides. That one was 1.6 to 1.8 times too high for five of nine films with much La or Zr, and only 0.4 to 0.6 of the four highest measured constants, those of Nb₂O₅, SrTa₂O₆, LaLuO₃ and a bismuth borate.", "electronic_dielectric_constant": 3.39, "static_dielectric_constant": 10.8, "mean_born_charges_e": {"Al": 2.98, "Nb": 5.14, "O": -2.01}}, "run_times": ["r²SCAN+rVV10 relaxation, perturbation theory with a field and Allen–Feldman sums in our DFT code (100 atoms): 448 s on 16 vCPUs (AMD EPYC)."]}